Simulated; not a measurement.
{"formula": "C10H10Cl2N2Pd", "space_group": "C2/c", "property": "relaxed structure and formation energy", "method": {"name": "r²SCAN+rVV10", "program": "dft", "known_error": "On molecular and organic crystals with hydrogen in our tests, none with a Hubbard U, it put 14 formation energies 0.1 eV per atom below their measured enthalpies, and made volumes 5% too small, on average. Its competing phases and elements may have used any of our builds. Put on one zero, their energies agreed within 0.13 meV per atom in nine of ten, but about one magnetic run in fifty ended in another state."}, "notes": ["The hull is built from a list of measured and predicted phases of these elements, in the same method. Most of those were relaxed by a learned potential and then loosely by DFT, which in a few left the potential's cell as it was.", "In our tests the cohesive energies of 22 transition metals missed by 0.4 eV per atom on average, and a compound carries its elements' errors in proportion.", "The formation energy leaves out zero-point energy, which matters with so much hydrogen.", "The cohesive energy is relative to free atoms, and not to free molecules.", "An organic compound can lie far above the hull and still keep, since its bonds change only over high barriers.", "The groups are judged by their atoms' distances, and leave out bonds to metals.", "A label such as N1 counts that element's sites, in the structure's order.", "The formation energy is relative to N₂ molecules, H₂ molecules, fcc Pd (ferromagnetic in r²SCAN+rVV10, unlike the real metal; the moments lower that metal by about 10 meV per Pd atom), graphite and Cl₂ molecules.", "Our list of phases has no other structure of this formula, so none was compared.", "In a crystal of molecules, the gap in r²SCAN+rVV10 was typically 35 to 45% narrower than by G₀W₀ in our tests."], "structure": {"cell": {"a": 8.749, "b": 15.326, "c": 8.228, "beta": 93.43}, "sites": [["N", "4e", 0, 0.0056, 0.25], ["N", "4e", 0, 0.7415, 0.25], ["H", "4e", 0, 0.2569, 0.25], ["H", "4e", 0, 0.4905, 0.25], ["H", "8f", 0.1101, 0.4251, 0.5223], ["H", "8f", 0.109, 0.264, 0.5342], ["H", "8f", 0.1769, 0.173, 0.0788], ["H", "8f", 0.1682, 0.0115, 0.0842], ["Pd", "4e", 0, 0.8732, 0.25], ["C", "4e", 0, 0.1863, 0.25], ["C", "4e", 0, 0.5611, 0.25], ["C", "8f", 0.0602, 0.3026, 0.6282], ["C", "8f", 0.0608, 0.3928, 0.6238], ["C", "8f", 0.0942, 0.05, 0.1567], ["C", "8f", 0.0977, 0.1402, 0.1546], ["Cl", "8f", 0.235, 0.371, 0.23]], "relaxed_in": "r²SCAN+rVV10", "before_relaxation": {"source": "a measured one from the Crystallography Open Database", "space_group": "C2/c", "cell": {"a": 8.774, "b": 15.474, "c": 8.635, "beta": 90.56}, "sites": [["N", "4e", 0, 0.004, 0.25], ["N", "4e", 0, 0.7425, 0.25], ["H", "4e", 0, 0.236, 0.25], ["H", "4e", 0, 0.498, 0.25], ["H", "8f", 0.101, 0.414, 0.533], ["H", "8f", 0.105, 0.268, 0.549], ["H", "8f", 0.161, 0.159, 0.065], ["H", "8f", 0.165, 0.011, 0.101], ["Pd", "4e", 0, 0.8732, 0.25], ["C", "4e", 0, 0.1813, 0.25], ["C", "4e", 0, 0.5648, 0.25], ["C", "8f", 0.0565, 0.3011, 0.6299], ["C", "8f", 0.057, 0.3908, 0.6278], ["C", "8f", 0.0942, 0.0489, 0.1559], ["C", "8f", 0.0969, 0.1379, 0.1547], ["Cl", "8f", 0.2386, 0.371, 0.2332]]}}, "values": {"formation_energy_eV_per_atom": -0.128, "energy_above_hull_meV_per_atom": 236, "cohesive_energy_eV_per_atom": 4.81, "band_gap_eV": 2.61, "gap_is_direct": false, "least_direct_gap_eV": 2.65, "density_g_per_cm3": 2.02, "volume_Å3_per_atom": 11.01, "magnetic_order": "none", "covalent_groups_of_non_metals_per_formula_unit": {"C5H5N": 2}, "dimensions_of_bonding": 0, "is_polar": false, "nearest_neighbours_Å": {"H–C": 1.08, "N–C": 1.34, "N–Pd": 2.02, "Pd–Cl": 2.31}, "neighbours": {"N1 and N2": "2 C at 1.34 Å (119 to 120° apart) and 1 Pd at 2.02 to 2.03 Å", "H1, H2, H3, H4, H5 and H6": "1 C at 1.08 Å", "Pd": "2 N at 2.02 and 2.03 Å (180° apart) and 2 Cl at 2.31 Å [PdN₂Cl₂ square]", "C1, C2, C4 and C6": "1 H at 1.08 Å and 2 C at 1.38 to 1.39 Å (C–C–C 119°)", "C3 and C5": "1 H at 1.08 Å, 1 N at 1.34 Å and 1 C at 1.38 Å (N–C–C 122°)", "Cl": "1 Pd at 2.31 Å"}, "lowest_mixture_of_other_formulas": [{"formula": "NH4Cl", "space_group": "P-43m", "share_of_atoms": 0.48, "formation_energy_eV_per_atom": -0.706, "structure_is_from": "the Materials Project"}, {"formula": "C", "share_of_atoms": 0.38}, {"formula": "CH4", "space_group": "I-43m", "share_of_atoms": 0.1, "formation_energy_eV_per_atom": -0.258, "structure_is_from": "the Materials Project"}, {"formula": "Pd", "share_of_atoms": 0.04}], "energy_above_that_mixture_meV_per_atom": 236}, "measured": ["Measured at an unlisted temperature: a = 8.774 Å, b = 15.474 Å, c = 8.635 Å and β = 90.56° (Viossat et al., Acta Crystallographica C, 1993; COD 2002059). The relaxed volume is 6.1% smaller. In the measured cell, the relaxed fractional coordinates put every atom but H within 0.08 Å of its measured place, and every H within 0.33 Å. A measured place of H is often rough, above all where it was found with X-rays, which hardly see H and put it too near the atom that it is bonded to."], "notes_on_the_results": {"notes": ["DFT reaches this structure both by itself and after a learned potential has taken the relaxation's first steps. No distortion of lower symmetry was looked for, except any that an order of spins or orbitals brings, so the crystal may be unstable against one.", "Its volume ends 6% smaller than in the measured structure from which it began. The calculation leaves out thermal and zero-point expansion.", "The strongest bonds, judged by their lengths, form separate PdC₁₀N₂H₁₀Cl₂ groups, and the shortest contact between those is H–H at 2.47 Å. Between atoms other than H it is C–C at 3.35 Å.", "No moments survive from a start with parallel spins.", "The band gap is indirect, from the zone-boundary point k = (0, 1, 0) to the zone-boundary point k = (0, 0, 0.5). The least direct gap lies at the zone-boundary point k = (0, 0, 0.5). Here k is in the reciprocal axes of the conventional cell."]}, "run_times": {"relaxation_and_ground_state": ["The learned potential PET-MAD, first guess at the structure, which DFT may not use (50 atoms): 29 s on 4 vCPUs (AMD EPYC).", "r²SCAN+rVV10 single point, 2 runs (50 atoms, 16 k-points, spin-polarised): 9 to 19 s each on 16 vCPUs (Intel Xeon).", "r²SCAN+rVV10 relaxation, 5 runs (50 atoms): from 10 s (16 k-points, 2 steps) to 49 s (16 k-points, 15 steps) on 16 vCPUs (Intel Xeon), summing to 2.2 min.", "r²SCAN+rVV10 single point with band energies, 2 runs (50 atoms, 16 k-points): 11 s (bands at 15 k-points) and 20 s (bands at 49 k-points) on 16 vCPUs (Intel Xeon).", "Together these used 53 vCPU-minutes."]}}